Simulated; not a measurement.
{"material": "amorphous Ta₅₅La₁₈Nb₁₆Hf₁₁ oxide", "nominal_atomic_percent": {"Hf": 3.37, "La": 5.51, "Nb": 4.9, "O": 69.37, "Ta": 16.85}, "how_its_cells_were_made": "The learned potential PET-MAD-S 1.6 cooled 6 melts of about 101 atoms (starting temperature 3900 to 4500 K) at 87 to 99 K/ps, with its pressure corrected to DFT's, to 45% of their starting temperature, and then to 300 K in a few ps. VASP, in r²SCAN+rVV10 without spin, then relaxed each glass's atoms and volume at 0 K. Springs kept the hot anions from pairing. So fast a quench leaves more disorder than a real glass has, and the composition may really crystallise or unmix.", "cell": "Number 2 of 6. One cell's values scatter about the glass's.", "atoms_in_the_cell": {"Hf": 4, "La": 5, "Nb": 5, "O": 68, "Ta": 16}, "structure": {"method": "A learned potential's quench, last relaxed in r²SCAN+rVV10 by our DFT code.", "cubic_cell_side_angstrom": 11.245, "positions_angstrom": {"Hf": [[7.4, 8.02, 5.64], [5.59, 1.7, 2.56], [4.02, 1.82, 10.19], [2.39, 6.52, 10.37]], "La": [[8.05, 7.71, 0.36], [3.87, 1.62, 6.04], [0.14, 4.28, 9.3], [3.99, 9.72, 11.08], [3.45, 5.04, 4.68]], "Nb": [[6.66, 10.53, 8.9], [7.11, 0.44, 5.73], [11.09, 3.73, 5.44], [8.8, 2.26, 8.24], [0.28, 0.23, 1.36]], "O": [[7.53, 7.02, 7.36], [3.68, 2.47, 8.33], [4.09, 5.89, 0.09], [0.07, 9.73, 8.62], [5.48, 5.94, 8.47], [8.1, 1.84, 6.36], [10.27, 2.61, 4.2], [10.15, 0.64, 8.06], [9.37, 6.25, 9.12], [7.09, 5.67, 10.47], [0.82, 6.83, 9.03], [0.09, 0.05, 10.82], [2.64, 0.21, 9.99], [2.54, 6.64, 3.15], [7.59, 1.11, 8.96], [7.8, 10.1, 7.2], [7.29, 2.35, 1.7], [5.65, 4.82, 4.13], [6.47, 5.82, 1.62], [5.84, 8.59, 0.91], [0.89, 2.15, 9.05], [10.17, 1.73, 1.47], [4.14, 1.19, 1.09], [1.66, 3.48, 5.49], [10.89, 5.11, 2.77], [7.0, 9.87, 4.55], [2.02, 7.54, 0.88], [2.61, 4.85, 9.16], [5.46, 7.96, 6.19], [5.46, 9.07, 8.65], [5.19, 3.66, 9.91], [9.48, 3.09, 9.71], [7.94, 9.32, 2.21], [6.43, 7.54, 3.77], [9.69, 8.35, 7.36], [9.42, 8.47, 4.48], [9.12, 10.94, 5.41], [3.45, 6.06, 7.05], [4.91, 3.53, 1.44], [5.75, 10.96, 2.4], [3.08, 11.03, 4.91], [1.7, 10.09, 1.57], [8.3, 0.76, 3.45], [5.94, 1.37, 4.58], [1.67, 8.78, 4.48], [1.44, 1.47, 2.18], [1.98, 0.18, 7.34], [3.97, 8.94, 2.72], [0.12, 10.23, 5.91], [4.56, 3.86, 6.43], [5.32, 0.18, 10.06], [0.2, 7.54, 2.74], [0.9, 5.34, 0.14], [3.86, 2.46, 3.49], [5.74, 0.31, 7.01], [2.2, 4.3, 2.43], [2.63, 2.91, 11.18], [10.85, 5.61, 5.25], [2.97, 8.78, 7.0], [10.49, 10.43, 2.57], [8.79, 6.64, 2.4], [10.44, 3.39, 7.14], [3.41, 7.96, 9.53], [8.3, 4.12, 3.27], [8.28, 6.27, 4.9], [7.71, 3.98, 7.89], [10.16, 8.28, 10.79], [7.74, 9.62, 10.0]], "Ta": [[0.99, 0.36, 9.02], [5.93, 9.15, 2.7], [4.37, 7.68, 7.67], [2.01, 10.0, 5.95], [8.95, 10.14, 3.6], [2.12, 8.55, 2.7], [8.92, 2.36, 2.69], [10.56, 7.9, 9.06], [7.12, 5.59, 3.41], [5.53, 4.84, 0.25], [1.15, 5.83, 1.94], [10.03, 6.66, 3.79], [4.19, 4.43, 8.18], [7.56, 5.66, 8.59], [9.89, 10.24, 7.07], [2.88, 2.61, 1.79]]}}, "density": {"method": "The volume that VASP's r²SCAN+rVV10 gave after the learned potential's quench.", "known_error": "It was 4% from the measured density (root mean square) in 45 oxide glasses and dense films.", "g_per_cm3": 6.84}, "thermal_conductivity": {"method": "Calculated by the harmonic theory of Allen and Feldman, in r²SCAN+rVV10 without spin, by our plane-wave PAW DFT code. That relaxed the cell's atoms again at its volume, to 0.003 eV/Å, and found its force constants by perturbation theory, at 500 eV and Γ. They were interpolated to 4×4×4 wavevectors, with the long-ranged forces of the Born charges. A mode's diffusivity sums its couplings to the others by the heat flux, and we gave that sum's delta function a Gaussian's standard deviation of 1.1 meV, which is four spacings of the lower half of the modes. The modes have Bose–Einstein statistics, and the structure is frozen at every temperature. Anharmonicity, the long free paths of sound waves, any electrons' heat and a film's interfaces are left out.", "known_error": "It usually reads low, and it failed its check on films. For about 55 bulk oxide glasses at room temperature, it gave a median 0.8 of the measured value, and 0.65 to 1.1 for eight in ten. About a quarter of those were measured as diffusivities, which we multiplied by our own heat capacities. For 19 oxide and nitride films the median was 0.8 too, but that range was 0.5 to 1.6, and it predicted the changes between one laboratory's films no better than assuming none. In–Zn and In–Ga–Zn oxides read 0.45 to 0.75, and no oxide of Hf or Zr could be checked. Other temperatures are nearly unchecked, and the cold values can be much lower still, as Si₃N₄'s was at 100 K.", "at_300_k_w_per_m_k": 0.687, "along_x_y_and_z_at_300_k_w_per_m_k": [0.721, 0.724, 0.616], "by_temperature_w_per_m_k": {"100 K": 0.364, "150 K": 0.485, "200 K": 0.573, "250 K": 0.639, "300 K": 0.687, "400 K": 0.751, "500 K": 0.788, "600 K": 0.811}}, "dielectric_response": {"method": "Perturbation theory in r²SCAN+rVV10 by our DFT code, on a shifted 2×2×2 mesh, with the ions' part from the harmonic modes at Γ. One soft mode can dominate that part in a cell.", "known_error": "These weren't themselves checked against measurements. In 356 oxide cells both constants were a median 2% above those of a method in VASP, whose static constant erred by about 25% against measured oxides. That one was 1.6 to 1.8 times too high for five of nine films with much La or Zr, and only 0.4 to 0.6 of the four highest measured constants, those of Nb₂O₅, SrTa₂O₆, LaLuO₃ and a bismuth borate.", "electronic_dielectric_constant": 4.19, "static_dielectric_constant": 23.9, "mean_born_charges_e": {"Hf": 5.37, "La": 4.57, "Nb": 5.83, "O": -2.5, "Ta": 6.03}}, "run_times": ["r²SCAN+rVV10 relaxation, perturbation theory with a field and Allen–Feldman sums in our DFT code (98 atoms): 582 s on 16 vCPUs (AMD EPYC)."]}